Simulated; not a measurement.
{"formula": "CsNa(SH)2", "space_group": "I4/m", "property": "spin–orbit splittings at the band edges", "method": {"name": "r²SCAN with spin–orbit coupling", "program": "dft", "known_error": "In our tests on 11 semiconductors with no atom heavier than tellurium, r²SCAN's split-off energies were typically 5% under the measured ones (in Carrier and Wei, arXiv:cond-mat/0403409), while its gaps are usually too narrow, and its spin splittings have had only one test against measurement (Sakano et al., arXiv:1205.3005)."}, "notes": ["The bands, and so the gap, were made self-consistent with spin–orbit coupling, with no atom moved.", "The crystal has an inversion, which with time reversal keeps every level twofold, so no band's spins are split.", "Coordinates of k are in the reciprocal axes of the conventional cell.", "The remaining notes are on the crystal's structure and ground state.", "The gap in r²SCAN is typically 20 to 30% too narrow, by our tests."], "values": {"r²SCAN_gap_without_the_coupling_eV": 3.85, "r²SCAN_gap_with_the_coupling_eV": 3.85, "valence_top_at": "zone-boundary point k = (0, 0, 1)", "conduction_bottom_at": "Γ", "valence_spin_splitting_meV": 0, "valence_spin_splitting_coefficient_α_eV_Å": 0, "conduction_spin_splitting_meV": 0, "conduction_spin_splitting_coefficient_α_eV_Å": 0}, "structure": {"cell": {"a": 8.157, "c": 8.448}, "sites": [["Cs", "4e", 0, 0, 0.2404], ["Na", "4d", 0, 0.5, 0.25], ["H", "8h", 0.2614, 0.2986, 0], ["S", "8h", 0.1576, 0.6526, 0]], "relaxed_in": "r²SCAN", "starting_structure": "a calculated one, made by putting other elements into a structure from the Materials Project or the Crystallography Open Database and relaxing it with the learned potential PET-OMat"}, "ground_state": {"method": "r²SCAN", "program": "dft", "energy_above_hull_meV_per_atom": 13, "magnetic_order": "none"}, "notes_on_the_results": {"notes": ["Without the coupling, neither edge is a threefold level that lies clear of the other bands, so no split-off energy is given."]}, "run_times": {"this_property": ["r²SCAN+SOC single point with band energies (12 atoms, 32 k-points, with a search for the band edges over many further k-points): 8 s on 16 vCPUs (Intel Xeon)."]}}